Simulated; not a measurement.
{"property": "core-level binding energies and their shifts (XPS)", "surface": "bare Ru(0001)", "species": "SiMe3Cl (chlorotrimethylsilane), after a reaction on the surface. It is split into C3H9Si (bonded to the surface's Ru) and Cl (bonded to the surface's Ru). Within the adsorbate 1 Si–Cl bond opened.", "structure_from": "r²SCAN+rVV10 in our DFT code relaxed it, after a search with a learned potential. That search was for the whole adsorbate and met this product on the way, so other products may lie lower, and the barrier to it wasn't calculated. In that functional it lies at -2.24 eV from the clean slab and the free adsorbate.", "series": ["Core levels of the products of the adsorption of trimethylsilyl compounds, Me3SiX, on bare Ru(0001), changing the group X", "Core levels of the products of the adsorption of the methylchlorosilanes on bare Ru(0001), changing the number of Cl", "Core levels of the products of the adsorption of SiMe3Cl on the close-packed faces of bare metals, changing the metal", "Core levels of the products of the adsorption of SiMe3Cl on the metals, nitrides and oxides that meet in selective deposition, changing the surface", "Core levels of the products of the adsorption of SiMe3Cl on Ru(0001), changing how the surface is ended"], "slab": "The slab was cut from the bulk crystal, with 4 atomic layers. The lowest 2 are held at the bulk's places. Here its cell has 64 Ru, Si, 3 C, 9 H and Cl in all, on 1.01 nm², which makes 0.99 of the added species per nm².", "definition": "A binding energy is the energy that takes one electron out of that atom's core shell, with the other electrons relaxed and the nuclei held, as in the main line of an X-ray photoelectron spectrum (XPS). It counts from the Fermi level. For a shift from a gas, the clean face's work function is added. A shift is this line less the other, so that a positive one is a higher binding energy. Its initial-state part is the change in the depth of the shell's Kohn–Sham level without a hole, and its final-state part is the rest, which is negative where the hole is better screened. Satellites, multiplets and vibrations are left out.", "method": "Plane-wave PAW DFT in VASP 6.6.1, in r²SCAN, RPBE and PBEsol, all on that one structure, with a cutoff of 450 eV, real-space projectors, Gaussian smearing of 0.15 eV, a shifted 3×3 mesh, and the Coulomb kernel cut off across the vacuum. The PAW files are Ru, Si_GW, C, H and Cl_GW. Each energy is the difference of two self-consistent total energies, with and without the hole (ΔSCF). The hole is spherical and has no spin, and the rest of the core is frozen. The runs have no spin. The electron goes to the Fermi level. Our own classical correction, for a charge and its mirror image with the calculated dipole, takes out the repulsion of the hole's periodic images. Charges are Bader's, from critic2, and count the hole's own. They're only a rough guide to a shift, since a hole makes its atom's basin swell, and the border between two atoms of one element moves easily. So a species' gain of Bader electrons overstates what the hole draws from the slab, most of all where its atom is bonded to the surface. A bond here is a distance within about 0.4 Å of the sum of two covalent radii. For H that is 0.3 Å, so a line's fragment may be named without an H that bridges to the surface.", "scale": "The calculation gives only differences, so each functional is made to match one measured line of each element, which no shift depends on: Si 2p3/2 at 107.1 eV in SiH4 gas (our estimate from the 107.3 eV that Ozaki et al., 2016 give for Si 2p, which we take for the doublet's centre); Cl 2p3/2 at 207.39 eV in HCl gas (as given by Beach, 1985); C 1s at 290.84 eV in CH4 gas (as given by Wang and Chong, 2025); Ru 3d5/2 at 280 eV from the Fermi level in ruthenium (as given by the X-Ray Data Booklet).", "known_errors": "Our lab check was on faces of metals, clean and with atoms or small molecules. r²SCAN missed 19 measured shifts of the substrate's own top atoms by 0.07 eV on average, or 20% of their mean size (RPBE by 0.06 eV and PBEsol by 0.06 eV), and by 0.1 at most, and had the right sign in 15 of the 15 of 0.2 eV or more. It missed 34 binding energies by 0.20 eV on average, or 0.05% (RPBE by 0.26 eV and PBEsol by 0.27 eV), and by 0.7 at most. In a change of those from one species or surface to another it missed by 0.29 eV, or 23% of the changes' mean size. That met our own marks. It had no case like this one, with such a species on this sort of substrate, so these values' errors may be larger. On the molecules by which we chose the PAW files, r²SCAN's shifts differed on average from those of all-electron PySCF, whose whole core relaxes, by 0.18 eV for Si (7%; 6 molecules; 0.11 eV in the final-state part alone), 0.09 eV for Cl (3%; 7 molecules; 0.03 eV in the final-state part alone), 0.05 eV for C (1%; 10 molecules; 0.03 eV in the final-state part alone) and 0.34 eV for Ru (5%; 3 molecules; 0.07 eV in the final-state part alone). In tests on Al, Cu or Ru, a line moved by 0.02 eV on average and 0.07 at most with the holes twice as far apart, at the same coverage (6 holes, in PBEsol); by 0.01 eV on average and 0.02 at most with a finer k-mesh (6 holes, in PBEsol); by 0.04 eV on average and 0.14 at most with a cutoff of 600 eV and exact projectors (6 holes, in r²SCAN). At the top of a tall species the holes' distance moved one by 0.11 eV. No thicker slab of a metal was tested. No shift of a surface species from a free molecule was checked against measurements, and such a one also has the error of the face's vacuum level. The lines are for this coverage, and include the field of the species in the other cells. In three PBEsol tests outside metals, a quarter of the coverage moved a line by 0.14 to 0.37 eV, or 14 to 27% of the species' change to the vacuum level. A line also depends on its structure: bonds 0.02 Å shorter moved one molecule's Hf 4f by 0.22 eV.", "substrate": {"about": "Its own lines are of a hole in a supercell of 96 atoms of the bulk crystal, at the slab's calculated lattice. The scales' crystals have lattices of their own, so even a pure metal's line can differ a little from the one that sets its scale.", "binding_energy_eV": {"Ru 3d5/2": {"r²SCAN": 279.99, "RPBE": 280.0, "PBEsol": 279.99}}, "clean_face's_work_function_eV": {"r²SCAN": 5.05, "RPBE": 4.87, "PBEsol": 5.17}, "work_function_with_the_species_in_r²SCAN_eV": 4.27}, "lines": [{"line": "Si 2p3/2", "atom": "Si1", "which_is": "Si in C3H9Si, bonded to 3 C, and to 3 Ru of the surface", "atoms_like_it_with_itself": 1, "bond_lengths_ang": {"C": [1.89, 1.92, 1.93], "surface Ru": [2.46, 2.64, 2.65]}, "height_over_the_clean_face's_outermost_heavy_atom_ang": 2.1, "binding_energy_eV": {"r²SCAN": 99.66, "RPBE": 99.69, "PBEsol": 99.72}, "shifts": [{"from": "free SiMe3Cl's Si bonded to 3 C and Cl", "eV": {"r²SCAN": -2.21, "RPBE": -2.25, "PBEsol": -2.0}, "initial-state_part_in_r²SCAN_eV": 0.62, "final-state_part_in_r²SCAN_eV": -2.83}], "in_r²SCAN": {"bader_charge_without_and_with_the_hole_e": [2.09, 1.13], "species'_gain_of_bader_electrons_with_the_hole": 1.03, "correction_for_the_hole's_images_already_included_eV": -0.01}}, {"line": "Cl 2p3/2", "atom": "Cl2", "which_is": "Cl, bonded to 3 Ru of the surface", "atoms_like_it_with_itself": 1, "bond_lengths_ang": {"surface Ru": [2.45, 2.49, 2.52]}, "height_over_the_clean_face's_outermost_heavy_atom_ang": 1.9, "binding_energy_eV": {"r²SCAN": 198.92, "RPBE": 198.98, "PBEsol": 199.04}, "shifts": [{"from": "free SiMe3Cl's Cl bonded to Si", "eV": {"r²SCAN": -1.35, "RPBE": -1.41, "PBEsol": -1.11}, "initial-state_part_in_r²SCAN_eV": 2.03, "final-state_part_in_r²SCAN_eV": -3.38}], "in_r²SCAN": {"bader_charge_without_and_with_the_hole_e": [-0.5, -0.04], "species'_gain_of_bader_electrons_with_the_hole": 0.61, "correction_for_the_hole's_images_already_included_eV": 0.0}}, {"line": "C 1s", "atom": "C3", "which_is": "C in C3H9Si, bonded to 3 H and Si, and to Ru of the surface", "atoms_like_it_with_itself": 2, "bond_lengths_ang": {"H": [1.09, 1.09, 1.12], "Si": [1.92], "surface Ru": [2.54]}, "height_over_the_clean_face's_outermost_heavy_atom_ang": 2.6, "binding_energy_eV": {"r²SCAN": 283.61, "RPBE": 283.64, "PBEsol": 283.64}, "shifts": [{"from": "free SiMe3Cl's C bonded to 3 H and Si", "eV": {"r²SCAN": -1.49, "RPBE": -1.6, "PBEsol": -1.38}, "initial-state_part_in_r²SCAN_eV": 1.4, "final-state_part_in_r²SCAN_eV": -2.89}], "in_r²SCAN": {"bader_charge_without_and_with_the_hole_e": [-0.76, -1.39], "species'_gain_of_bader_electrons_with_the_hole": 0.61, "correction_for_the_hole's_images_already_included_eV": -0.02}}, {"line": "C 1s", "atom": "C4", "which_is": "C in C3H9Si, bonded to 3 H and Si", "atoms_like_it_with_itself": 1, "bond_lengths_ang": {"H": [1.09, 1.09, 1.1], "Si": [1.89]}, "height_over_the_clean_face's_outermost_heavy_atom_ang": 3.4, "binding_energy_eV": {"r²SCAN": 283.52, "RPBE": 283.59, "PBEsol": 283.55}, "shifts": [{"from": "free SiMe3Cl's C bonded to 3 H and Si", "eV": {"r²SCAN": -1.57, "RPBE": -1.65, "PBEsol": -1.47}, "initial-state_part_in_r²SCAN_eV": 0.71, "final-state_part_in_r²SCAN_eV": -2.28}], "in_r²SCAN": {"bader_charge_without_and_with_the_hole_e": [-0.69, -1.38], "species'_gain_of_bader_electrons_with_the_hole": 0.59, "correction_for_the_hole's_images_already_included_eV": -0.09}}, {"line": "Ru 3d5/2", "atom": "Ru5", "which_is": "surface Ru bonded to H and 9 Ru, and to C and Si of the species", "atoms_like_it_with_itself": 1, "bond_lengths_ang": {"H": [2.05], "Ru": "2.62 to 2.76", "species C": [2.49], "species Si": [2.64]}, "height_over_the_clean_face's_outermost_heavy_atom_ang": 0.1, "binding_energy_eV": {"r²SCAN": 279.69, "RPBE": 279.71, "PBEsol": 279.73}, "shifts": [{"from": "the substrate's own line", "eV": {"r²SCAN": -0.31, "RPBE": -0.29, "PBEsol": -0.26}, "initial-state_part_in_r²SCAN_eV": -0.26, "final-state_part_in_r²SCAN_eV": -0.05}], "in_r²SCAN": {"bader_charge_without_and_with_the_hole_e": [0.02, -0.24], "correction_for_the_hole's_images_already_included_eV": 0.0}}, {"line": "Ru 3d5/2", "atom": "Ru6", "which_is": "surface Ru bonded to 9 Ru, and to C and Si of the species", "atoms_like_it_with_itself": 1, "bond_lengths_ang": {"Ru": "2.62 to 2.75", "species C": [2.54], "species Si": [2.65]}, "height_over_the_clean_face's_outermost_heavy_atom_ang": 0.1, "binding_energy_eV": {"r²SCAN": 279.73, "RPBE": 279.74, "PBEsol": 279.77}, "shifts": [{"from": "the substrate's own line", "eV": {"r²SCAN": -0.27, "RPBE": -0.25, "PBEsol": -0.23}, "initial-state_part_in_r²SCAN_eV": -0.22, "final-state_part_in_r²SCAN_eV": -0.05}], "in_r²SCAN": {"bader_charge_without_and_with_the_hole_e": [0.01, -0.26], "correction_for_the_hole's_images_already_included_eV": 0.0}}, {"line": "Ru 3d5/2", "atom": "Ru7", "which_is": "surface Ru bonded to 9 Ru, and to Cl of the species", "atoms_like_it_with_itself": 3, "bond_lengths_ang": {"Ru": "2.57 to 2.76", "species Cl": [2.49]}, "height_over_the_clean_face's_outermost_heavy_atom_ang": 0.0, "binding_energy_eV": {"r²SCAN": 279.71, "RPBE": 279.73, "PBEsol": 279.75}, "shifts": [{"from": "the substrate's own line", "eV": {"r²SCAN": -0.28, "RPBE": -0.27, "PBEsol": -0.24}, "initial-state_part_in_r²SCAN_eV": -0.21, "final-state_part_in_r²SCAN_eV": -0.07}], "in_r²SCAN": {"bader_charge_without_and_with_the_hole_e": [0.08, -0.2], "correction_for_the_hole's_images_already_included_eV": 0.0}}, {"line": "Ru 3d5/2", "atom": "Ru8", "which_is": "surface Ru bonded to 9 Ru, and to Si of the species", "atoms_like_it_with_itself": 1, "bond_lengths_ang": {"Ru": "2.59 to 2.75", "species Si": [2.46]}, "height_over_the_clean_face's_outermost_heavy_atom_ang": 0.0, "binding_energy_eV": {"r²SCAN": 279.55, "RPBE": 279.57, "PBEsol": 279.57}, "shifts": [{"from": "the substrate's own line", "eV": {"r²SCAN": -0.44, "RPBE": -0.43, "PBEsol": -0.42}, "initial-state_part_in_r²SCAN_eV": -0.41, "final-state_part_in_r²SCAN_eV": -0.03}], "in_r²SCAN": {"bader_charge_without_and_with_the_hole_e": [-0.22, -0.49], "correction_for_the_hole's_images_already_included_eV": 0.0}}], "agreement_of_the_functionals": {"shifts_whose_sign_they_agree_on": 8, "shifts_whose_sign_they_disagree_on": 0, "their_mean_span": "0.14 eV, or 14% of the shifts' mean size"}, "clean_face's_top_atoms'_binding_energies_in_r²SCAN_eV": ["Ru bonded to 9 Ru, 0.0 Å deep: 279.65", "Ru bonded to 12 Ru, 2.0 Å deep: 280.16"], "structure": {"about": "In Å, with z along the outward normal. The atoms with lines are numbered, and the rest of the species and the slab's nearest atoms follow.", "cell_ang": [[10.788, 0.0, 0.0], [-5.394, 9.343, 0.0], [0.0, 0.0, 21.0]], "atoms": ["Si1 0.00 0.00 0.00", "Cl2 4.12 0.58 -0.15", "C3 -1.61 -0.92 0.50", "C4 0.15 1.34 1.33", "Ru5 1.36 -1.06 -2.01", "Ru6 -1.37 -1.04 -2.02", "Ru7 2.73 1.32 -2.08", "Ru8 0.01 1.34 -2.06", "H -2.32 -0.17 0.88", "H -2.22 -1.57 -0.17", "H -1.32 -1.61 1.30", "H 0.08 0.88 2.32", "H 1.11 1.85 1.24", "H -0.65 2.08 1.22", "C 1.40 -1.24 0.48", "H 2.06 -0.70 1.15", "H 0.93 -2.09 0.98", "H 2.13 -1.73 -0.23", "Ru 5.42 1.30 -2.09", "Ru 4.08 -1.03 -2.09", "Ru 4.07 2.08 -4.14", "Ru 2.72 -3.41 -2.10", "Ru 1.37 2.08 -4.15", "Ru 2.70 -0.26 -4.13", "Ru -1.33 2.07 -4.16", "Ru 0.02 -0.25 -4.11", "Ru -2.68 -0.25 -4.14", "Ru 1.36 -2.59 -4.14", "Ru -1.33 -2.59 -4.14", "Ru -1.33 3.63 -2.10", "Ru 1.35 3.65 -2.10", "Ru -4.04 -1.06 -2.12", "Ru -2.68 1.33 -2.10", "Ru 4.06 3.68 -2.09", "Ru -2.70 -3.40 -2.10", "Ru 0.01 -3.41 -2.10"]}, "run_times": ["the ground state of a slab in VASP, in PBEsol and then RPBE and then r²SCAN (78 atoms): 1,168 s on 16 vCPUs (AMD EPYC).", "a core hole of a slab in VASP, in PBEsol and then RPBE and then r²SCAN, 8 runs (78 atoms): 1,128 to 3,402 s each on 16 vCPUs (AMD EPYC, Intel Xeon)."]}